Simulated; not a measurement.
{"formula": "Si3N4", "space_group": "P6_3/m", "property": "point defect", "of": {"defect": "Sb on Si's site"}, "method": {"name": "r²SCAN supercell at one k-point, searched from several starting structures in PBEsol, corrected for its size, and set against HSE06's band edges, with the energies of the states that are stable or nearly so from a larger supercell of 168 atoms", "program": "VASP 6.6.1, with our DFT code for the band edges and the permittivity, and pydefect 0.10.1 for the correction", "known_error": "Twenty donors' levels were 0.15 eV from measured ones on average, but the seven deeper than 0.1 eV were 0.4 off and the worst 1.4; formation energies were 0.5 eV off for Schottky and Frenkel pairs, nearly all in halides, and a like calculation of neutral oxygen vacancies was 0.8 eV off; those tests had no larger supercell."}, "notes": ["The remaining notes are on the crystal's structure and ground state.", "The gap in r²SCAN is typically 20 to 30% too narrow, by our tests."], "caution": "Some of these results are doubtful; see the notes after them.", "structure": {"cell": {"a": 7.606, "c": 2.906}, "sites": [["Si", "6h", 0.1755, 0.4061, 0.25], ["N", "2c", "1/3", "2/3", 0.25], ["N", "6h", 0.3303, 0.2991, 0.25]], "relaxed_in": "r²SCAN", "starting_structure": "a measured one from the Crystallography Open Database"}, "values": {"host_band_gap_eV": 5.77, "stable_charges": [1, -1, -2, -3], "transition_levels": [{"charges": "+1/-1", "above_valence_band_eV": 2.87, "below_conduction_band_eV": 2.9}, {"charges": "-1/-2", "above_valence_band_eV": 5.06, "below_conduction_band_eV": 0.71}, {"charges": "-2/-3", "above_valence_band_eV": 5.22, "below_conduction_band_eV": 0.55}], "formation_energy_with_fermi_level_at_valence_band_top_eV": {"+1": 2.32, "0": 5.67, "-1": 8.05, "-2": 13.12, "-3": 18.34}, "formation_energy_with_fermi_level_in_mid_gap_eV": 5.17, "growth_for_these_energies": {"favours_the_defect": "most", "chemical_potentials_from_elements_at_0_K_eV": {"Sb": 0.0, "Si": -1.62}, "in_equilibrium_with": ["N₂ gas at 1000 K and 1 bar", "elemental Sb"]}, "unpaired_electrons": {"+1": 0, "-1": 0, "-2": 1, "-3": 0}, "capture_of_a_carrier": {"charge_before": 0, "captures": "hole", "zero_phonon_line_eV": 3.35, "relaxation_energy_eV": 1.18, "mean_phonon_energy_meV": 83, "huang_rhys_factor": 14.2, "classical_barrier_to_nonradiative_capture_eV": 0.99, "emission_peak_if_radiative_eV": 2.17, "emission_width_at_300_K_eV": 0.77}}, "ground_state": {"method": "r²SCAN", "program": "our DFT code", "energy_above_hull_meV_per_atom": 0, "magnetic_order": "none"}, "notes_on_the_results": {"notes": ["Charges from +1 to −3 were calculated, in a supercell of 84 atoms whose images lie 9.6 Å apart. There, at one mean-value k-point, away from Γ, VASP relaxed 24 defect structures with PBEsol, and then, with r²SCAN, the best at each charge that the defect held. A relaxation stops, often at its first step in the second functional, once it is predicted to gain under 4 meV more in the first or 8 meV in the second, and that gain is counted. One that runs out of steps may have up to 50 meV left. The size correction (after Kumagai and Oba) uses a static permittivity of 7.7.", "Aligned by the mean electrostatic potential, HSE06's valence-band top lies 0.68 eV below r²SCAN's, and its conduction-band bottom 0.11 eV above r²SCAN's, whose gap is 4.98 eV with the supercell's settings. Unless it is said below, a deep level stays put while those edges move, so its depth changes by that edge's shift.", "With r²SCAN, VASP also relaxed the states that are stable or nearly so in a larger supercell, of 168 atoms whose images lie 13.2 Å apart, and corrected them likewise. That changed their energies by −0.03 eV at +1, −0.04 eV at 0, +0.02 eV at −1, +0.01 eV at −2 and +0.14 eV at −3. The results include those changes, while the structures, the relaxation that follows a capture and any other state's energy are the first cell's. Counting from the valence-band top, the first cell alone gave (+1/−1) at 2.84 eV; (−1/−2) at 5.07 eV; (−2/−3) at 5.08 eV. A still larger cell might move (−2/−3) by up to as much again, either way.", "The level (+1/−1) takes more than one electron at once (negative U), and there the charge 0 lies 0.48 eV higher.", "At a charge of +1, it has 4 N at 1.94 Å, where Si had 4 N at 1.73 Å. At a charge of −1, it has 3 N at 2.04 to 2.07 Å, where Si had 4 N at 1.73 Å (of which 1 N is now 3.50 Å away), and lies 1.7 Å off the site. At a charge of −2, with one unpaired electron and 52% of the atoms' spin on one Sb, it has 4 N at 2.08 to 2.53 Å, where Si had 4 N at 1.73 Å (of which 1 N is now 3.68 Å away), and lies 1.9 Å off the site. At a charge of −3, it has 3 N at 2.12 to 2.55 Å, where Si had 4 N at 1.73 Å (of which 2 N are now 3.06 to 3.82 Å away), and lies 2.0 Å off the site, and one N atom has moved 0.8 Å away from the defect's site.", "At a charge of 0 the defect can capture a hole from the valence-band top, which frees 3.35 eV. The atoms then move, by 2.3 amu^½ Å in mass-weighted distance, and give 1.18 eV to phonons, so the emission peaks at 2.17 eV. Of that relaxation, 0.23 eV is the correction for the cell's size, mostly for the ions' polarisation beyond it. The motion and its forces are only those within the cell. By the forces that set off that motion, the phonons' mean energy is 83 meV, and so the Huang–Rhys factor is 14. That makes the band 0.74 eV wide at half its height in the cold, and 0.77 eV at 300 K. The two states' parabolas cross 0.99 eV up, which is the classical barrier to capture without light. Any error in HSE06's gap passes into these energies. This capture is at the level (+1/0), 3.35 eV above the valence-band top and 2.42 eV below the conduction-band bottom. That isn't among the levels above, since the state at a charge of 0 misses being stable by 0.48 eV where it comes nearest. In that state, with one unpaired electron and 79% of the atoms' spin on one Sb and two N, it has 4 N at 2.00 to 2.03 Å, where Si had 4 N at 1.73 Å. Stiff modes rule the phonons' mean energy, so the Huang–Rhys factor is a lower bound. The hole is taken from its band's edge, though by this method it first traps itself in this crystal, by 0.16 eV, which would lower the zero-phonon line by as much. In our tests in GaN, this method's emission peaks were 0.15 to 0.9 eV too low.", "N₂ is taken as no richer than at 1000 K and 1 bar, and all else is at 0 K. The supercell's shape and volume were held, and the strain around this Sb reaches its images, so the formation energies may be too high or too low.", "The size correction reaches 1.7 eV in the first supercell, so the energy at a charge of −3 is less sure. The charge −2 is stable by only 0.08 eV, which is within this method's error, so it may not be stable at all. At a charge of −3 it has moved so far that it is really an interstitial beside a vacancy. Only the nearest neighbours are listed, so longer bonds may be left out. HSE06 often makes so wide a gap too narrow, by a few tenths of an eV or, in the widest, by over 2 eV, so levels may lie further from one edge or both than is given, and one just inside the true gap may be missed. The edges' error also passes into the formation energies of charged states, and of those with a shallow or localised carrier.", "The functionals r²SCAN and HSE06 agree that this defect can turn positive (a donor level) or negative (an acceptor level), but not on its charges: in r²SCAN it is stable at a charge of +1, −1, −2 and −3; in HSE06 at +1, −1 and −3. A level counts here however deep it is, and needn't dope the crystal. Further charges may be stable in HSE06. The one level that can be compared is (+1/−1): r²SCAN and HSE06 put it 50% and 51% of the way up their gaps, and differ by 1% of the gap. These results aren't independent: the hybrid starts from r²SCAN's structures and spins and tries no other charge, and r²SCAN takes HSE06's band edges. The defect wasn't calculated in DD-RSH-CAM.", "Across a series of dopants on Si's site in this crystal, r²SCAN, HSE06 and DD-RSH-CAM mostly agree on the trend of the levels that all three give as values. Among 17 dopants, 121 pairs of those levels have the same charges and lie at least 5% of the gap apart in some functional, and all three put 120 of these pairs in the same order. That leaves out any level that one of them doesn't settle, on which they may agree less. On whether a dopant can turn positive, negative, both or neither anywhere in the gap, they agree for 11 of the 12 whose stable charges all three give."]}, "run_times": {"this_property": ["Our DFT code, r²SCAN single point (14 atoms, 72 k-points): 5 s on 4 vCPUs (AMD EPYC).", "Our DFT code, HSE06 single point with band energies (14 atoms, 63 k-points, bands at 6 k-points): 34 s on 16 vCPUs (AMD EPYC).", "Our DFT code, r²SCAN single point with band energies (14 atoms, 160 k-points, bands at 4 k-points): 6 s on 4 vCPUs (AMD EPYC).", "Our DFT code, r²SCAN DFPT Γ-point phonons, permittivity and Born charges with their ground state (14 atoms, 72 k-points, further k-points of its own for the field's response): 18 s on 16 vCPUs (AMD EPYC).", "pydefect, finite-size charge corrections, 39 runs: 2 to 5 s each on 4 vCPUs, summing to 1.8 min.", "Its runs, timed or not, include those on the perfect crystal, and any on an element, but not those behind its hull of competing phases."]}}